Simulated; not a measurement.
{"formula": "CePt2In7", "space_group": "I4/mmm", "property": "Bader charges", "method": {"name": "r²SCAN, with Bader's analysis of the density", "program": "our DFT code", "known_error": "In our tests on over 100 crystals, our DFT code's and VASP's mean charges of an element differed by 0.01 e in the median, and by about 0.3 e at most, in perchlorates, where our DFT code's match a calculation with all the electrons."}, "notes": ["Sites are numbered by element in the order of the structure's list, and are given only where an element's atoms differ by 0.05 e or more.", "A Bader charge is not an oxidation state: in a salt it's usually smaller, and in an alloy it also counts how the atoms share the space.", "Our own script averages the atoms' charges, and gives any maximum of the density on a bond between two like atoms of a non-metal or metalloid to those atoms.", "Electrons between the atoms, as in an electride, count as an atom's unless the density has a maximum there.", "The values leave out spin–orbit coupling.", "The remaining notes are on the crystal's structure and ground state.", "r²SCAN leaves the 4f electron of trivalent Ce at the Fermi level, which can make an insulator a metal. A partly filled 4f shell has several states in r²SCAN, and a calculation can end in one that is up to 0.1 eV per atom above the lowest.", "r²SCAN can give a metal moments that are too large, or that the real one lacks, and can choose the wrong order."], "caution": "The crystal's structure or ground state is in some doubt; see the notes after the results.", "structure": {"cell": {"a": 4.644, "c": 21.682}, "sites": [["Ce", "2a", 0, 0, 0], ["Pt", "4e", 0, 0, 0.1741], ["In", "2b", 0, 0, 0.5], ["In", "4d", 0, 0.5, 0.25], ["In", "8g", 0, 0.5, 0.1075]], "relaxed_in": "r²SCAN", "starting_structure": "a calculated one from the Materials Project"}, "values": {"mean_charges_e": {"Ce": 1.21, "Pt": -1.35, "In": 0.21}, "charges_of_unlike_sites_e": {"In1": -0.41, "In2": 0.65, "In3": 0.15}, "mean_basin_volumes_Å3": {"Ce": 22.0, "Pt": 25.7, "In": 22.9}}, "ground_state": {"method": "r²SCAN", "program": "our DFT code", "energy_above_hull_meV_per_atom": 0, "magnetic_order": "antiferromagnetic"}, "notes_on_the_results": {"notes": ["The remaining notes are on the crystal's structure and ground state.", "Learned potentials relaxed some other structures of this formula and put them higher, and DFT didn't calculate them, so one may still be lower."]}, "run_times": {"this_property": ["Our DFT code, r²SCAN single point with Bader charges (20 atoms, 225 k-points, spin-polarised): 3.0 min on 16 vCPUs (Intel Xeon)."]}}